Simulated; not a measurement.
{"formula": "SeS", "space_group": "C2", "property": "Seebeck coefficient against doping and temperature", "of": {"carriers": "holes"}, "method": {"name": "Boltzmann equation at a constant relaxation time, on r²SCAN's bands with spin–orbit coupling and without rVV10", "program": "The DFT code and BoltzTraP2 26.3.1", "known_error": "In our only tests with gaps over 1 eV in r²SCAN, on three oxides and TiCoSb, whose gaps reach 2.2 eV, it fell short of all 14 measured coefficients, typically by a third."}, "notes": ["BoltzTraP2 interpolated the bands from 589 k-points that symmetry leaves distinct, and misses further points near the edges by about 1 meV.", "Each mass is that of one parabolic band with as many holes and the same conductivity or Seebeck coefficient.", "The values without an axis are for grains of all orientations side by side. In so low a symmetry the axes are the conductivity's principal ones, which are found anew at each doping and temperature.", "While one sign of carrier conducts, the coefficient depends on how the relaxation time changes with energy, and not on its length. The second set of values has scattering in proportion to the density of states, which in doped crystals missed measurements by more, nearly always falling short, and sometimes had the wrong sign.", "Doping only moves the Fermi level in the static crystal's bands, which is crude at 10²¹ per cm³. Phonon drag and polarons are left out, and whether the crystal can be so doped or so heated isn't calculated.", "The remaining notes are on the crystal's structure and ground state.", "The gap in r²SCAN+rVV10 is typically 20 to 30% too narrow, by our tests."], "caution": "Some of these results are doubtful; see the notes after them.", "structure": {"cell": {"a": 8.059, "b": 5.379, "c": 5.013, "beta": 89.93}, "sites": [["Se", "4c", 0.1086, 0, 0.1683], ["S", "4c", 0.0966, 0.3586, 0.3541]], "relaxed_in": "r²SCAN+rVV10", "starting_structure": "a calculated one from the Alexandria database"}, "values": {"net_doping_per_cm3": [1e+18, 1e+19, 1e+20, 1e+21], "seebeck_coefficient_microvolt_per_K": {"300 K": [548, 352, 168, 54], "600 K": [649, 451, 259, 108], "900 K": [714, 517, 322, 152]}, "seebeck_coefficient_with_scattering_by_density_of_states_microvolt_per_K": {"300 K": [490, 294, 117, 9], "600 K": [579, 381, 189, 36], "900 K": [635, 438, 243, 72]}, "seebeck_coefficient_by_axis_microvolt_per_K": {"best conducting": {"300 K": [546, 349, 166, 51], "600 K": [642, 445, 252, 92], "900 K": [698, 500, 304, 126]}, "second": {"300 K": [554, 357, 174, 69], "600 K": [670, 472, 282, 139], "900 K": [747, 551, 356, 187]}, "third": {"300 K": [547, 350, 164, 32], "600 K": [632, 434, 240, 82], "900 K": [692, 494, 299, 133]}}, "conductivity_over_relaxation_time_1e18_per_ohm_m_s": {"300 K": [0.03, 0.3, 2.8, 21], "600 K": [0.025, 0.25, 2.4, 19], "900 K": [0.021, 0.21, 2.0, 17]}, "conductivity_over_relaxation_time_by_axis_1e18_per_ohm_m_s": {"best conducting": {"300 K": [0.047, 0.47, 4.5, 32], "600 K": [0.039, 0.39, 3.7, 28], "900 K": [0.03, 0.3, 2.9, 23]}, "second": {"300 K": [0.025, 0.25, 2.5, 21], "600 K": [0.023, 0.23, 2.3, 21], "900 K": [0.022, 0.22, 2.2, 21]}, "third": {"300 K": [0.017, 0.16, 1.6, 9.1], "600 K": [0.013, 0.13, 1.2, 7.9], "900 K": [0.0097, 0.097, 0.93, 6.8]}}, "undoped_seebeck_coefficient_microvolt_per_K": {"900 K": -179}, "undoped_seebeck_coefficient_with_scattering_by_density_of_states_microvolt_per_K": {"900 K": -237}, "undoped_seebeck_coefficient_by_axis_microvolt_per_K": {"best conducting": {"900 K": -522}, "second": {"900 K": 553}, "third": {"900 K": -106}}, "undoped_conductivity_over_relaxation_time_1e18_per_ohm_m_s": {"900 K": 0.00089}, "undoped_conductivity_over_relaxation_time_by_axis_1e18_per_ohm_m_s": {"best conducting": {"900 K": 0.0016}, "second": {"900 K": 0.0007}, "third": {"900 K": 0.00038}}, "undoped_carriers_of_each_sign_per_cm3": {"900 K": 1.8e+16}, "fermi_level_below_the_valence_band_top_eV": {"300 K": [-0.1, -0.04, 0.04, 0.19], "600 K": [-0.26, -0.14, -0.01, 0.17], "900 K": [-0.45, -0.28, -0.09, 0.13]}, "conductivity_mass_in_electron_masses": {"300 K": [0.95, 0.95, 0.99, 1.3], "600 K": [1.1, 1.1, 1.2, 1.5], "900 K": [1.4, 1.4, 1.4, 1.7]}, "seebeck_mass_in_electron_masses": {"300 K": [1.5, 1.5, 1.6, 1.8], "600 K": [1.7, 1.7, 1.7, 2.0], "900 K": [1.9, 1.9, 1.9, 2.1]}, "highest_power_factor_over_relaxation_time_1e10_W_per_m_K2_s": {"300 K": 8.3, "600 K": 23, "900 K": 39}, "doping_at_that_power_factor_per_cm3": {"300 K": 2e+20, "600 K": 6e+20, "900 K": 1e+21}, "seebeck_coefficient_at_that_power_factor_microvolt_per_K": {"300 K": 137, "600 K": 134, "900 K": 152}, "gap_of_these_bands_eV": 1.52}, "ground_state": {"method": "r²SCAN+rVV10", "program": "dft", "energy_above_hull_meV_per_atom": 56, "magnetic_order": "none"}, "notes_on_the_results": {"notes": ["The bands have a gap of 1.52 eV, against a gap of 1.53 eV without spin–orbit coupling.", "Within 0.3 eV of their top, the valence bands have maxima at a point near k = (0.01, 0.44, 0) (2 valleys). Here k is in the reciprocal axes of the conventional cell. Valleys with a barrier of under 15 meV between them count as one.", "The undoped values hang on the gap, and the coefficient above all on the assumption that electrons and holes have the same relaxation time. At 900 K they hold only for a perfect crystal, since a real one's defects can outnumber so few carriers. At 300 and 600 K the gap is too wide for the sums to give them.", "The highest power factor is sought among the dopings of 10¹⁷ to 10²¹ per cm³ that give the coefficient the carriers' own sign, and leave the Fermi level within 0.5 eV of the gap. At 900 K it is still rising at one of those limits.", "The remaining notes are on the crystal's structure and ground state.", "The crystal's relaxation moved far from the starting structure.", "Another structure of this formula, one built by analogy with a form of TeSe, in space group P1, lies 13 meV per atom below the crystal."]}, "run_times": {"this_property": ["r²SCAN single point, 2 runs (4 atoms): 7 s (72 k-points) and 13 s (360 k-points) on 4 vCPUs (AMD EPYC).", "r²SCAN single point with band energies, 2 runs (4 atoms, 72 k-points): 6 s (bands at 39 k-points) and 12 s (bands at 155 k-points) on 4 vCPUs (AMD EPYC).", "r²SCAN+SOC single point with band energies, 3 runs (4 atoms, 72 k-points): from 10 s (bands at 105 k-points) to 18 s (bands at 259 k-points) on 16 vCPUs (AMD EPYC), summing to 45 s.", "BoltzTraP2, band interpolation and Boltzmann transport (4 atoms, 10 bands, 589 irreducible k-points): 14 s on 4 vCPUs (AMD EPYC).", "BoltzTraP2, band interpolation and search for valleys (4 atoms, 10 bands, 589 irreducible k-points): 8 s on 4 vCPUs (AMD EPYC).", "Together these used 16 vCPU-minutes."]}}